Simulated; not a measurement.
{"formula": "LaRuBN", "space_group": "P4/nmm", "property": "magnetic moments under pressure", "method": {"name": "r²SCAN, from cells of slightly less and more volume with the shape and atoms relaxed, at 0 K", "program": "dft", "known_error": "In our tests of r²SCAN on three strongly magnetic metals, the net moment's fall with pressure was within 12% of the measured one in two of them, but three times too small in YFe₂, and in 29 crystals whose d ln m/d ln V was 1 or more, another meta-GGA found no magnetic order in half, and typically differed by a factor of two in the rest."}, "caution": "The crystal's structure or ground state is in some doubt; see the notes after the results.", "values": {"log_moment_slope_with_log_volume": 7.62, "hydrostatic_bulk_modulus_GPa": 178}, "structure": {"origin_choice": 2, "cell": {"a": 3.774, "c": 7.87}, "sites": [["La", "2c", 0.25, 0.25, 0.3297], ["Ru", "2a", 0.75, 0.25, 0], ["B", "2c", 0.25, 0.25, 0.8407], ["N", "2c", 0.25, 0.25, 0.6534]], "relaxed_in": "r²SCAN", "starting_structure": "a calculated one, made by putting other elements into a structure from the Materials Project or the Crystallography Open Database and relaxing it with the learned potential PET-OMat"}, "ground_state": {"method": "r²SCAN", "program": "dft", "energy_above_hull_meV_per_atom": 15, "magnetic_order": "antiferromagnetic", "kind_of_order_is_decided_in_this_method": false}, "notes_on_the_results": {"notes": ["With 2% less and more volume (steps of 0.02 in ln V), and the shape and atoms relaxed, in the same magnetic order, the pressure changes by +3.73 and −3.40 GPa, which is a bulk modulus of 178 GPa. Each 1% of volume changes a by 0.34% and c by 0.32%.", "The integral of the spin density's size, which is 0.06 μB per atom, changes by −14.23% when squeezed and by +16.25% when stretched, so d ln m/d ln V is 7.62.", "The remaining notes are on the crystal's structure and ground state.", "The magnetic order is undecided, since the lowest states are too close to rank with confidence. Only some starts reach its moments, and DFT often gives such a metal moments that the real one lacks, so this one's may not be real."]}, "run_times": {"this_property": ["r²SCAN relaxation in a fixed cell, 5 runs (16 atoms, 392 k-points, spin-polarised): from 15 s (2 steps) to 36 s (5 steps) on 16 vCPUs (AMD EPYC), summing to 2.1 min."]}}